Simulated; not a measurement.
{"material": "amorphous Zn₇₇Al₁₆Sn₇ oxide", "family": "amorphous oxide semiconductors", "design": {"base": "Zn", "second": "Al", "second_percent": 16, "third": "Sn", "third_percent": 7, "fourth": null, "fourth_percent": 0}, "nominal_atomic_percent": {"Al": 7.44, "O": 53.49, "Sn": 3.26, "Zn": 35.81}, "method": "One cell of this glass, which learned potentials quenched from the melt and DFT then relaxed. One cell's values scatter about the glass's. Springs kept the hot anions from pairing. So fast a quench leaves more disorder than a real glass has, and the composition may really crystallise or unmix. VASP then calculated the cells in r²SCAN+rVV10 at one k-point, without spin. A cell counts as relaxed if no force is over 0.15 eV/Å. A learned potential proposes how the ions follow a strain or a field, and directions in which it slides are pinned. That can leave one cell's modulus a fifth too high. The moduli are Voigt's averages, an upper bound. Neighbours are counted within 1.32 times the cation's usual distance to its three nearest anions, and their means are over the cations. The mean bond length averages each kind of bond's median. The formation energy is from the elements' crystals and molecules, whose runs had their own cutoff and k-meshes, with no correction. The electrons' responses are plain r²SCAN's. ε∞ is from our DFT code, by perturbation theory on a 3×3×3 mesh, with the cells as VASP had relaxed them. The ions' part of κ is VASP's, with Born charges from a finite field at one k-point. The spectrum is VASP's, of independent electrons on a 3×3×3 mesh, with the empty bands raised by HSE06's shift. Tauc's line is fitted where α is 30,000 to 200,000 per cm, and no gap is given where it ends well below the cells' lowest transitions. The index is at 633 nm, from our DFT code's ε∞, with that spectrum's dispersion.", "check_against_measurements": {"summary": "Against measurements on dense films and bulk glasses of oxides and oxynitrides, this method's mean error, and its root-mean-square error in a change, were: density 1% low and 5% (45 cases); Young's modulus 18% low and 21% (29 cases); index 1% high and 3% (34 cases); dielectric constant κ 3% low and 37% (76 cases); Tauc gap 13% low and 23% (31 cases, and 1 with no value). Over amorphous materials of all sorts, they were 1% high and 2% for 50 bond lengths, and 1% high and 13% for 53 coordination numbers. No formation energy or thermal conductivity was compared. Those cases had ε∞ from VASP's finite field at one k-point, so the index and κ with our DFT code's ε∞ haven't been compared with measurements.", "properties": {"density": {"bar": "met", "least_change_taken_as_resolved": "12%"}, "Young's modulus": {"bar": "missed, with an error in a change of 21% (23% among films), against a bar of 11% and 64% for predicting no change", "least_change_taken_as_resolved": "26%"}, "refractive index": {"bar": "missed, with an error in a change of 4.1% among films, against a bar of 3.5% and 19% for predicting no change", "least_change_taken_as_resolved": "7%"}, "dielectric constant κ": {"bar": "missed, with an error in a change of 37% (45% among films), against a bar of 15% and 90% for predicting no change", "least_change_taken_as_resolved": "57%"}, "mean bond length": {"bar": "missed, with an error in a change of 2.7% among films, against a bar of 2% and 22% for predicting no change", "least_change_taken_as_resolved": "4%"}, "mean coordination number": {"bar": "missed, with an error in a change of 13% (15% among films), against a bar of 10% and 69% for predicting no change", "least_change_taken_as_resolved": "17%"}}}, "atoms_in_the_cell": {"Al": 8, "O": 54, "Sn": 3, "Zn": 36}, "density_g_per_cm3": 5.366, "youngs_modulus_gpa": 115.846, "mean_coordination": 4.362, "mean_bond_length_angstrom": 1.963, "formation_energy_ev_per_atom": -1.919, "static_dielectric_constant": 11.805, "refractive_index": 2.027, "bulk_modulus_gpa": 121.49, "shear_modulus_gpa": 43.191, "electronic_dielectric_constant": 3.93, "hse06_gap_between_levels_at_gamma_ev": 2.802, "failures": [], "structure_from_the_learned_potential": {"cubic_cell_side_angstrom": 10.57, "positions_angstrom": {"Al": [[7.499, 10.37, 6.842], [3.272, 7.294, 2.889], [4.018, 9.075, 8.574], [6.078, 7.117, 3.74], [4.498, 4.081, 7.85], [9.959, 9.629, 6.144], [7.159, 2.732, 7.745], [0.918, 6.747, 1.416]], "O": [[3.978, 2.516, 7.132], [0.897, 3.495, 7.793], [1.33, 0.648, 7.451], [4.771, 10.49, 9.28], [5.833, 7.68, 5.54], [4.96, 5.181, 6.544], [0.718, 0.975, 2.487], [4.868, 5.056, 0.675], [10.101, 5.435, 5.789], [10.286, 8.499, 7.479], [1.9, 6.18, 2.771], [9.101, 9.247, 2.333], [7.4, 9.058, 8.075], [0.732, 9.616, 5.018], [7.478, 5.987, 4.377], [6.517, 8.901, 0.526], [3.265, 1.042, 4.572], [2.434, 8.637, 9.241], [7.68, 6.368, 7.327], [7.476, 6.586, 10.139], [10.272, 3.966, 3.143], [10.054, 6.017, 8.522], [4.513, 6.239, 3.675], [6.131, 8.975, 3.367], [6.224, 0.269, 5.633], [3.912, 9.569, 6.879], [6.004, 3.683, 8.673], [8.783, 3.113, 8.29], [4.826, 7.487, 8.945], [2.828, 3.219, 2.067], [8.096, 1.333, 3.39], [2.542, 4.276, 4.97], [0.057, 3.324, 0.151], [6.715, 6.745, 2.064], [3.297, 8.641, 4.03], [4.006, 7.808, 1.323], [5.568, 2.296, 1.09], [3.587, 0.069, 1.446], [2.377, 6.993, 6.679], [5.425, 3.262, 4.079], [0.797, 0.106, 10.364], [7.344, 3.258, 6.085], [0.238, 2.215, 5.325], [3.3, 4.879, 8.799], [6.783, 1.053, 7.986], [1.602, 5.889, 0.008], [9.436, 8.462, 10.284], [8.185, 0.785, 0.116], [9.148, 0.448, 6.824], [7.955, 3.546, 0.857], [9.756, 6.364, 1.728], [8.438, 9.141, 5.379], [1.269, 8.432, 1.739], [2.805, 2.376, 10.064]], "Sn": [[8.658, 7.545, 8.693], [5.551, 6.958, 0.313], [8.278, 7.716, 1.227]], "Zn": [[6.822, 10.267, 9.654], [4.743, 3.676, 2.319], [9.995, 2.032, 3.585], [0.5, 9.616, 3.035], [1.693, 4.307, 3.183], [0.904, 3.982, 5.898], [3.499, 5.928, 5.405], [8.936, 4.806, 7.292], [4.865, 0.767, 7.281], [2.739, 1.258, 2.756], [9.698, 10.242, 0.62], [2.666, 6.674, 8.93], [6.292, 4.64, 5.197], [2.311, 9.465, 0.524], [10.205, 1.987, 7.256], [3.027, 4.293, 0.149], [7.349, 1.796, 1.651], [7.805, 9.946, 3.644], [6.301, 3.895, 10.562], [0.602, 4.621, 9.358], [6.769, 1.938, 4.715], [4.298, 1.288, 0.052], [0.521, 6.692, 6.946], [0.883, 9.762, 8.648], [5.707, 6.872, 7.313], [4.931, 9.426, 4.988], [9.539, 4.44, 1.38], [5.079, 9.503, 1.842], [1.642, 0.86, 5.518], [1.236, 1.851, 0.626], [2.434, 8.719, 5.741], [9.003, 2.444, 10.087], [9.238, 5.281, 4.047], [7.814, 7.403, 5.712], [2.28, 2.173, 8.242], [3.803, 2.797, 5.116]]}}, "structure_relaxed_by_dft": {"cubic_cell_side_angstrom": 10.545, "positions_angstrom": {"Al": [[7.48, 10.336, 6.825], [3.248, 7.279, 2.882], [4.001, 9.044, 8.55], [6.046, 7.115, 3.738], [4.48, 4.078, 7.84], [9.945, 9.623, 6.146], [7.153, 2.727, 7.74], [0.882, 6.734, 1.438]], "O": [[3.976, 2.517, 7.116], [0.904, 3.488, 7.745], [1.344, 0.63, 7.419], [4.748, 10.454, 9.267], [5.812, 7.678, 5.52], [4.945, 5.164, 6.528], [0.751, 0.966, 2.49], [4.845, 5.039, 0.679], [10.076, 5.455, 5.716], [10.254, 8.478, 7.47], [1.861, 6.184, 2.801], [9.068, 9.209, 2.348], [7.377, 9.022, 8.061], [0.732, 9.6, 5.014], [7.477, 6.016, 4.339], [6.496, 8.87, 0.523], [3.338, 1.014, 4.58], [2.421, 8.602, 9.216], [7.646, 6.344, 7.298], [7.443, 6.544, 10.124], [10.255, 3.943, 3.128], [10.019, 5.982, 8.473], [4.484, 6.229, 3.661], [6.103, 8.962, 3.351], [6.223, 0.281, 5.605], [3.906, 9.541, 6.857], [5.992, 3.682, 8.653], [8.773, 3.104, 8.285], [4.807, 7.465, 8.925], [2.838, 3.212, 2.065], [8.094, 1.331, 3.389], [2.539, 4.254, 4.948], [0.077, 3.291, 0.137], [6.661, 6.72, 2.061], [3.258, 8.637, 4.002], [3.965, 7.791, 1.311], [5.561, 2.292, 1.1], [3.572, 0.074, 1.442], [2.374, 6.967, 6.678], [5.453, 3.284, 4.069], [0.781, 0.1, 10.327], [7.377, 3.284, 6.087], [0.257, 2.192, 5.307], [3.277, 4.868, 8.788], [6.756, 1.05, 7.963], [1.557, 5.858, 0.039], [9.422, 8.381, 10.288], [8.165, 0.758, 0.122], [9.126, 0.449, 6.853], [7.948, 3.534, 0.87], [9.702, 6.335, 1.833], [8.415, 9.148, 5.388], [1.219, 8.421, 1.711], [2.802, 2.364, 10.04]], "Sn": [[8.63, 7.499, 8.679], [5.516, 6.939, 0.306], [8.231, 7.685, 1.247]], "Zn": [[6.797, 10.243, 9.628], [4.754, 3.707, 2.32], [9.984, 2.024, 3.568], [0.503, 9.586, 3.045], [1.685, 4.289, 3.165], [0.882, 3.984, 5.853], [3.484, 5.907, 5.396], [8.896, 4.779, 7.209], [4.844, 0.766, 7.254], [2.769, 1.259, 2.77], [9.676, 10.18, 0.623], [2.638, 6.652, 8.917], [6.316, 4.668, 5.195], [2.31, 9.432, 0.521], [10.186, 1.988, 7.241], [3.002, 4.274, 0.166], [7.337, 1.783, 1.658], [7.776, 9.934, 3.65], [6.304, 3.898, 10.544], [0.591, 4.6, 9.312], [6.784, 1.961, 4.71], [4.306, 1.291, 0.047], [0.508, 6.681, 6.904], [0.878, 9.726, 8.62], [5.678, 6.866, 7.288], [4.889, 9.45, 4.954], [9.549, 4.406, 1.357], [5.06, 9.492, 1.822], [1.681, 0.866, 5.492], [1.253, 1.822, 0.639], [2.423, 8.687, 5.733], [8.992, 2.411, 10.07], [9.263, 5.377, 3.933], [7.804, 7.403, 5.699], [2.272, 2.157, 8.223], [3.826, 2.807, 5.1]]}}, "run_times": ["r²SCAN response to a field in our DFT code, 4 runs (99 to 101 atoms): 24 to 28 s each on one H100."]}